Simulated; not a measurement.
{"formula": "YbB4", "space_group": "P4/mbm", "property": "magnetic moments under pressure", "method": {"name": "r²SCAN, from cells of slightly less and more volume with the shape and atoms relaxed, at 0 K", "program": "dft", "known_error": "In our tests of r²SCAN on three strongly magnetic metals, the net moment's fall with pressure was within 12% of the measured one in two of them, but three times too small in YFe₂, and in 29 crystals whose d ln m/d ln V was 1 or more, another meta-GGA found no magnetic order in half, and typically differed by a factor of two in the rest."}, "notes": ["The values leave out spin–orbit coupling.", "The remaining notes are on the crystal's structure and ground state.", "r²SCAN binds trivalent Yb too weakly, by about 0.6 eV for each Yb atom beyond its usual error, and divalent YbCl₂ by 0.4, in our tests against measurement. It also puts Yb's filled 4f levels too high, which narrows the gap of a compound of divalent Yb or closes it."], "caution": "The crystal's structure or ground state is in some doubt; see the notes after the results.", "structure": {"cell": {"a": 7.084, "c": 4.006}, "sites": [["Yb", "4g", 0.1847, 0.6847, 0], ["B", "4e", 0, 0, 0.203], ["B", "4h", 0.4134, 0.9134, 0.5], ["B", "8j", 0.0372, 0.1762, 0.5]], "relaxed_in": "r²SCAN", "starting_structure": "a calculated one from the Materials Project"}, "values": {"log_moment_slope_with_log_volume": -1.0, "hydrostatic_bulk_modulus_GPa": 163}, "ground_state": {"method": "r²SCAN", "program": "dft", "energy_above_hull_meV_per_atom": 0, "magnetic_order": "antiferromagnetic", "kind_of_order_is_decided_in_this_method": false}, "notes_on_the_results": {"notes": ["With 2% less and more volume (steps of 0.02 in ln V), and the shape and atoms relaxed, in the same magnetic order, the pressure changes by +3.38 and −3.14 GPa, which is a bulk modulus of 163 GPa. Each 1% of volume changes a by 0.32% and c by 0.37%.", "The integral of the spin density's size, which is 0.06 μB per atom, changes by +1.88% when squeezed and by −2.11% when stretched, so d ln m/d ln V is −1.00.", "The remaining notes are on the crystal's structure and ground state.", "The magnetic order is undecided, since the lowest states are too close to rank with confidence. DFT often gives a metal weak moments that the real one lacks, so this one's may not be real.", "Spin–orbit coupling takes the ground state's density of states at the Fermi level from 0.47 to 0.77 per eV per atom. So large a change may come from a sharp peak, and is then unreliable.", "Spin–orbit coupling takes the ground state's largest spin moment from 0.26 to 0.15 μB."]}, "run_times": {"this_property": ["r²SCAN relaxation in a fixed cell, 6 runs (40 atoms, 216 k-points, spin-polarised): from 2.9 min (3 steps) to 5.2 min (5 steps) on 16 vCPUs (AMD EPYC), summing to 23 min."]}}